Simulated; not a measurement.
{"formula": "Cu3Ag2Zn4", "space_group": "C2/m", "property": "optical response and colour of a metal", "method": {"name": "r²SCAN", "program": "dft", "known_error": "In our tests on 21 metals, its reflectance near 633 nm missed the measured one by 4 percentage points in the median, but by 19 to 28 in copper, TiN and AuAl₂, and in an earlier test by 38 in VN."}, "notes": ["The spectrum is that of independent particles, without local fields or spin–orbit coupling. The free electrons' damping isn't calculated, but taken as 0.1 eV. The transitions between bands are smeared by 0.1 eV, and their lifetimes, which would smooth peaks and dips, are left out.", "A reflectance is a flat surface's at normal incidence, and the colour is that of its mirror reflection in daylight. They and ε are means over polarisations. The film is free-standing and has that mean ε, and the sunlight is AM1.5G. The sphere is far smaller than the wavelength, and a value for a range is a mean over photon energy. The dip is the lowest clear local minimum from 390 to 750 nm, and its place is only rough.", "r²SCAN puts the filled d bands of Cu and Ag too high, so any transitions from them begin too low, in a true metal by some tenths of an eV.", "The lowest plasmon is taken as the first energy at which ε₁ rises through zero with an ε₂ under 2, or under 5 if that zero is sharp. The strongest peak of energy loss can lie far higher. Over 8 eV ε₁ often grazes zero, so the plasmon can be many eV wide, and another zero could have counted. Its energy hasn't been tested against measurement."], "structure": {"cell": {"a": 8.314, "b": 3.835, "c": 8.079, "beta": 106.18}, "sites": [["Cu", "2a", 0, 0, 0], ["Cu", "4i", 0.3399, 0, 0.4443], ["Ag", "4i", 0.3296, 0, 0.776], ["Zn", "4i", 0.0102, 0, 0.3451], ["Zn", "4i", 0.3368, 0, 0.1119]], "relaxed_in": "r²SCAN", "starting_structure": "a calculated one from the Alexandria database"}, "values": {"unscreened_plasma_energy_of_free_electrons_eV": 9.16, "least_unscreened_plasma_energy_over_polarisations_eV": 8.79, "polarisation_of_plasmon_and_onset": "none, as they are those of the mean ε", "lowest_plasmon_eV": 10.08, "interband_onset_eV": null, "reflectance_percent": {"450 nm": 56, "550 nm": 66, "633 nm": 81, "650 nm": 85}, "permittivity_at_633_nm": {"ε1": -12, "ε2": 5.4}, "dip_in_reflectance": {"wavelength_nm": 410, "reflectance_percent": 54}, "interband_ε2": {"0.5 eV": 38, "0.75 eV": 9.7, "1 eV": 4.3, "1.25 eV": 2.5, "1.5 eV": 1.8, "2 eV": 5.1, "3 eV": 9.6, "5 eV": 3.9}, "plasmonic_quality_−ε1/ε2_at_633_nm": 2.2, "colour_CIELAB": {"L*": 85, "a*": 4, "b*": 9, "C*": 10}, "sunlight_absorbed_by_an_opaque_piece_percent": 18, "daylight_through_a_10_nm_film_percent": 40, "width_of_hyperbolic_range_eV": 0.0, "absorption_of_a_small_sphere_in_water_um2_per_um3": {"400 to 700 nm": 23, "700 to 1350 nm": 0.72}, "mean_interband_ε2_from_800_to_2500_nm": 7.8}, "ground_state": {"method": "r²SCAN", "program": "dft", "energy_above_hull_meV_per_atom": 69, "magnetic_order": "none"}, "notes_on_the_results": {"notes": ["The free electrons' plasma energy is 9.16 eV (9.5 at 20° from a, 9.1 along b and 8.8 at 36° from c). With the transitions between bands, the lowest plasmon lies at 10.08 eV, where the mean ε₁ rises through zero and ε₂, with the free electrons' part, is 1.8.", "Up to 8 eV, the mean ε₂ of the transitions between bands has a local peak of 9.8 at 3.2 eV. It is already over 1 at 0.3 eV, the lowest energy that is looked at, so no onset is given. A clear window, in which it stays under 1 just above the plasmon, is looked for only where the plasmon lies under 5 eV.", "At 633 nm, depending on the polarisation, the reflectance runs from 77 to 84%, a contrast of 7 points.", "The absorption of a small sphere of it in water has no strong, clear peak between 0.5 and 5 eV, but rises to 134 μm² per μm³ by 5 eV. The sphere's plasmon needs ε₁ near −3.5 and a small ε₂."]}, "run_times": {"this_property": ["r²SCAN single point with independent-particle optics (9 atoms, 576 k-points, 144-point k-mesh for the optics, 113 bands, k·p interpolation between the k-points): 50 s on 16 vCPUs (AMD EPYC)."]}}